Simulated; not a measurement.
{"title": "A matched pair for the selective deposition of Ru: Ru(acac)₂(CO)₂, with no inhibitor, on Ru(0001) and on Al₂O₃", "precursor": "Ru(acac)₂(CO)₂ [bis(acetylacetonato)dicarbonylruthenium]", "co-reactant": "H₂ [hydrogen]", "series": ["Selective deposition: each precursor, with no inhibitor, on two surfaces. The first is bare Ru(0001), and the second is amorphous Al₂O₃ with 7.2 OH per nm²", "Selective deposition: Ru(acac)₂(CO)₂ [bis(acetylacetonato)dicarbonylruthenium], with no inhibitor, on two surfaces. The first is bare Ru(0001), and the second is each member in turn"], "method": "Plane-wave PAW DFT, on periodic slabs. Learned potentials quenched any glass and proposed the poses and paths, and r²SCAN+rVV10 refined the lowest, so it gives the structures, bond lengths and charges. The other functionals' energies are single points on those structures, with hybrids only where the slab has a gap. A lower pose or path may exist, and only a few sorts of first reaction were searched.", "known_errors": "Such calculations failed our test of whether they predict a measured selectivity. A kinetic rule, which we fixed beforehand, turned their energies into a call of growth on one surface, on the other, or with no selectivity. It was right for 22 of 50 published cases (44%), where always saying “no selectivity” is right for 25. Of the 25 selective cases it got 6 and had 3 backwards, and it called 9 of the other 25 selective. Where all the functionals agreed it was right for 19 of 38. On 24 further cases it got 11, as does that same guess. This tests the slabs, the energies and that rule together, and says nothing of any one energy's accuracy. The simpler comparisons of rates that are given here weren't tested themselves, and neither they nor the methods' agreement should be read as a forecast of whether or where a film grows. Each surface is one small, ideal patch, which is taken to stay as it is. A rate is that of the most reactive site that was found, however scarce, so a face with few such sites can seem as reactive as one with many. Steps, grain boundaries, dirt, later reactions, the precursor's decomposition in the gas and the growth of nuclei are left out, so a ratio of first steps' rates isn't a film's selectivity. This method's transition states missed our check against measurements: r²SCAN+rVV10 put 18 of 19, mostly of small molecules on silicon and metals, lower against the gas than experiments do, and was off by 0.38 eV on average (76% of their mean size, or 3.7 decades in a rate at 250 °C), and rev-vdW-DF2 by 0.30 eV (59%). A second check judged r²SCAN+rVV10's mean errors by pass marks that we fixed beforehand. Its measurements are mostly of small molecules, and its desorptions mostly of weakly bound ones, near 200 K. The 55 free-energy barriers to desorption from metals were 22% off, mostly too high, which passes, but is no better than guessing one value for all (rev-vdW-DF2 was 30% off, mostly too low, and misses). Without Au and Ag r²SCAN+rVV10's error is 32%, which would miss. The 31 on bare oxides and graphite were 18% off, which passes (rev-vdW-DF2 was 29% off, and misses). The 20 prefactors of desorption were 1.5 decades off, mostly too high, which only just passes, but is no better than guessing one value for all. The 16 free-energy barriers to a first reaction on metals were 26% off, mostly too low, which misses (rev-vdW-DF2 was 26% off, mostly too low, and misses). The 14 free-energy barriers to a layer's decomposition on metals were 51% off, mostly too high, which misses, and is no better than guessing one value for all (rev-vdW-DF2 was 50% off, and misses). The worst was four times too high, in a perfect layer that left its fragments no free site, and 3 more layers gave no value. The 10 chances that a precursor reacts at a collision were 4.2 decades off, too high in 8, which misses, and is no better than guessing one value for all (rev-vdW-DF2 was 4.0 decades off, too high in 8, and misses). About half of those references are our estimates from the dose that saturates a face, whereas the calculation is for its best site. The 12 chances that H₂ or CH₄ reacts at a collision with a metal were 1.6 decades off, too high in 12, which passes (rev-vdW-DF2 was 1.0 decades off, too high in 10, and passes). The 43 full layers' densities were 27% off, which misses. On metals the outcome was right for 42 of 43 molecules that react on heating, and 18 of 27 that leave whole, which misses. Another 5 of its slowest cases hadn't ended. No rate was checked for a precursor of Mo, Ru or Hf, on a native oxide, or for any precursor on a layer. The Al₂O₃ slab isn't in its lowest form. The values here count from the slab as it was prepared, unless they say otherwise.", "definitions": "Energies are electronic ones, in eV, with no zero-point term. A binding energy, a top and a reaction energy count from the surface and the molecule apart, and are negative where they lie lower. A reaction's top is its highest saddle, or what stands in for one, and its products may lie higher still. Its barrier is that top above the whole molecule's bound state, as it's given. No barrier was searched between that state and the gas or a path's start, so the desorption barrier is taken as the binding's size. A reaction's values are those of the site where its path was followed, and its product may lie lower at another. A table of the fastest reaction's rates takes each method's own fastest at each temperature. A star marks what is bound to the surface, and ·H a molecule or ligand that has taken up a hydrogen.", "rates": {"about": "Rates are by transition-state theory, from each named method's energies on r²SCAN+rVV10's structures, with a value for each temperature. The spread is the range of the methods' logarithms. rev-vdW-DF2 and optB88-vdW are close kin, so their agreement shows little. Gases are ideal, with their translation, rigid rotation, symmetry number and spin. Calculated vibrations are r²SCAN+rVV10's harmonic ones, of the whole molecule and of the surface's light atoms that it engages. A small imaginary one counts as real, and any under 50 cm⁻¹ is raised to that. Estimated vibrations come from a rule of ours, which turns a gas's rigid motions into soft vibrations and is fitted to calculated ones, so their prefactors are only typical ones. On 919 calculated states, most of them outside that fit, it misses the free energy's thermal part by 12% on average (about 13-fold in a rate at 280 °C), and by far more with bulky ligands, so it's shifted to match a like calculated state where there is one. Every site is taken to cover 0.2 nm², to match the calculated one, to ignore its neighbours and to trap each molecule that strikes it while it's empty. Desorption follows from that by detailed balance. “At once” marks a constant over kT/h, about 10¹³ s⁻¹, where this theory fails and no spread is given. A reaction's rate is how fast an unreacted site is converted for good, if that were its only reaction. A product can fall back until its by-product leaves, or until a further step uses it up, which is assumed to take a second. Only the time that a site spends unreacted is counted, so a rate can exceed that step's. An H atom that splits off an arriving molecule on a metal is assumed not to return. The rate includes the wait for a molecule, so it can't exceed the collisions, and methods that all reach that limit may still differ on the barrier. Tunnelling, other conformers and a weakly bound molecule's free gliding are left out, so the spread isn't the whole error. These are single steps on an ideal face, and not rates of growth.", "celsius": [150, 250, 350], "pressures_Pa": {"precursor": 10, "co-reactant": 100}}, "surfaces": {"Ru(0001)": {"is": "bare Ru(0001)", "work_function_eV": {"r²SCAN+rVV10": 5.14}}, "Al₂O₃": {"is": "amorphous Al₂O₃ with 7.2 OH per nm²", "note": "This is one patch of 1.1 nm² of one glass, whose sites differ from each other and from other patches'.", "slab's_band_edges_from_the_vacuum_eV": {"r²SCAN+rVV10": {"highest_filled": -6.72, "lowest_empty": -2.13}, "HSE06-D3(BJ)": {"highest_filled": -7.6, "lowest_empty": -1.92}}}}, "precursor_on_the_clean_surfaces": {"Ru(0001)": {"cell": "1.57 nm², 100 atoms before the gas, 3×3 k-points and 540 eV", "doubts": ["Some of these results are doubtful; see the notes after them."], "whole_molecule": {"held_by": "5 bonds between its C and the face's Ru, 3 bonds between its Ru and the face's Ru and 4 bonds between its O and the face's Ru", "shortest_distances_Å": {"its C to the face's Ru": 2.04, "its Ru to the face's Ru": 2.56, "its O to the face's Ru": 2.09}, "its_most_stretched_bond": "Ru–O, by 116%", "bader_charge_of_the_bound_molecule_e": -1.45, "binding_energy_eV": {"r²SCAN+rVV10": -4.32, "rev-vdW-DF2": -3.51, "optB88-vdW": -3.38, "spread": "0.94 eV (22%)"}, "vibrations": "calculated", "desorption": {"log10_prefactor_per_second_at_250_C": 20.9, "log10_rate_constant_per_second": {"r²SCAN+rVV10": [-31.3, -21.3, -14.5], "rev-vdW-DF2": [-21.7, -13.5, -8.0], "optB88-vdW": [-20.1, -12.2, -6.9], "spread": [11.2, 9.1, 7.6]}}}, "fastest_reaction_by_r²SCAN+rVV10_at_250_C": {"equation": "Ru(acac)₂(CO)₂ → C₁₂H₁₃O₆Ru* + H*, by C–H scission", "doubts": ["Some of these results are doubtful; see the notes after them."], "sort": "scission of one of its C–H bonds", "lengths_at_its_top_Å": {"C–H, parting": 1.4}, "bader_charge_of_the_gas's_atoms_at_its_end_e": -1.39, "reaction_energy_eV": {"r²SCAN+rVV10": -4.4, "rev-vdW-DF2": -3.51, "optB88-vdW": -3.37, "spread": "1.03 eV (23%)"}, "vibrations": "calculated and estimated", "log10_prefactor_per_second_at_250_C": 12.0, "notes_on_the_results": {"doubts": ["By r²SCAN+rVV10 at 250 °C its H could return within a second, so its rate holds only if that H is carried off.", "Its reaction energy is that of a lower form of the product, to which no way was calculated."]}}, "other_reactions": [{"equation": "Ru(acac)₂(CO)₂ → Ru(acac)₂(CO)* + CO*", "doubts": ["Some of these results are doubtful; see the notes after them."], "r²SCAN+rVV10": {"reaction_energy_eV": -4.27}, "notes_on_the_results": {"doubts": ["At 250 °C its product mostly falls back.", "Its reaction energy is that of a lower form of the product, to which no way was calculated."]}}, {"equation": "Ru(acac)₂(CO)₂ → Ru(acac)(CO)₂* + acac*", "doubts": ["Some of these results are doubtful; see the notes after them."], "r²SCAN+rVV10": {"reaction_energy_eV": -4.32}, "notes_on_the_results": {"doubts": ["At 250 °C its product mostly falls back.", "One of its bonds parts where no saddle was located, so its saddle is that of another stage.", "On its path the molecule comes near its periodic image, so the values include that contact.", "Its reaction energy is that of a lower form of the product, to which no way was calculated."]}}], "notes_on_the_results": {"doubts": ["The bound molecule has a bond far longer than in the gas (Ru–O, by 116%), so it's only loosely called whole. Its binding, and the barriers that count from it, are those of a molecule that has already opened or partly come apart."]}}, "Al₂O₃": {"cell": "2.22 nm², 222 atoms before the gas, 1×1 k-points and 540 eV", "doubts": ["Some of these results are doubtful; see the notes after them."], "whole_molecule": {"held_by": "2 hydrogen bonds between its O and the face's H", "shortest_distances_Å": {"its O to the face's H": 1.77}, "bader_charge_of_the_bound_molecule_e": 0.0, "binding_energy_eV": {"r²SCAN+rVV10": -1.48, "rev-vdW-DF2": -1.31, "optB88-vdW": -1.66, "HSE06-D3(BJ)": -1.58, "ωB97M-V": -1.55, "spread": "0.35 eV (24%)"}, "vibrations": "calculated", "desorption": {"log10_prefactor_per_second_at_250_C": 21.0, "log10_rate_constant_per_second": {"r²SCAN+rVV10": [4.6, 7.7, 9.8], "rev-vdW-DF2": [6.6, 9.4, 11.3], "optB88-vdW": [2.4, 6.0, 8.4], "HSE06-D3(BJ)": [3.4, 6.8, 9.1], "ωB97M-V": [3.7, 7.0, 9.3], "spread": [4.2, 3.4, 2.9]}}}, "fastest_reaction_by_r²SCAN+rVV10_at_250_C": {"equation": "O–H* + Ru(acac)₂(CO)₂ → O–Ru(acac)(CO)₂* + Hacac", "sort": "exchange of its acac with the face's O–H", "lengths_at_its_top_Å": {"O–H, parting": 0.99, "H–O, forming": 1.56, "Ru–O, forming": 2.65}, "reaction_energy_with_the_by_product_in_the_gas_eV": {"r²SCAN+rVV10": 0.96, "rev-vdW-DF2": 1.0, "optB88-vdW": 0.81, "HSE06-D3(BJ)": 0.79, "ωB97M-V": 1.02, "spread": "0.23 eV (24%)"}, "desorption_barrier_of_the_by_product_eV": {"r²SCAN+rVV10": 1.61, "rev-vdW-DF2": 1.45, "optB88-vdW": 1.65, "HSE06-D3(BJ)": 1.43, "ωB97M-V": 1.65, "spread": "0.22 eV (14%)"}, "vibrations": "calculated", "log10_prefactor_per_second_at_250_C": 14.1}, "other_reactions": [{"equation": "Ru(acac)₂(CO)₂ → Ru(acac)₂(CO)* + CO", "doubts": ["Some of these results are doubtful; see the notes after them."], "r²SCAN+rVV10": {"reaction_energy_with_the_by_product_in_the_gas_eV": 0.0}, "notes_on_the_results": {"doubts": ["Its saddle is DFT's version of a proposed path's top, and wasn't joined to the reactants and the product, so a higher one may lie on the way."]}}], "notes_on_the_results": {"doubts": ["D3's coefficients for Ru switch near these structures, by a step of about 0.11 eV for each such atom, so HSE06-D3(BJ)'s values are less sure."]}}}, "co_reactant_on_the_clean_surface": {"Ru(0001)": {"cell": "1.01 nm², 64 atoms before the gas, 3×3 k-points and 510 eV", "doubts": ["Some of these results are doubtful; see the notes after them."], "whole_molecule": {"held_by": "2 bonds between its H and the face's Ru", "shortest_distances_Å": {"its H to the face's Ru": 1.7}, "its_most_stretched_bond": "H–H, by 28%", "bader_charge_of_the_bound_molecule_e": -0.07, "binding_energy_eV": {"r²SCAN+rVV10": -0.68, "rev-vdW-DF2": -0.51, "optB88-vdW": -0.43, "spread": "0.25 eV (37%)"}, "vibrations": "calculated", "desorption": {"log10_prefactor_per_second_at_250_C": 14.7, "log10_rate_constant_per_second": {"r²SCAN+rVV10": [7.1, 8.5, 9.5], "rev-vdW-DF2": [9.1, 10.2, 10.9], "optB88-vdW": [10.1, 11.0, 11.6], "spread": [3.0, 2.5, 2.1]}}}, "fastest_reaction_by_r²SCAN+rVV10_at_250_C": {"equation": "H₂ → H* + H*", "doubts": ["Some of these results are doubtful; see the notes after them."], "sort": "scission of its H–H bond", "lengths_at_its_top_Å": {"H–H, parting": 1.17}, "bader_charge_of_the_gas's_atoms_at_its_end_e": -0.56, "barrier_eV": {"r²SCAN+rVV10": 0.02, "rev-vdW-DF2": 0.03, "optB88-vdW": 0.04, "spread": "0.02 eV"}, "top_eV": {"r²SCAN+rVV10": -0.66, "rev-vdW-DF2": -0.48, "optB88-vdW": -0.38, "spread": "0.28 eV (42%)"}, "reaction_energy_eV": {"r²SCAN+rVV10": -1.38, "rev-vdW-DF2": -1.17, "optB88-vdW": -1.04, "spread": "0.34 eV (25%)"}, "vibrations": "calculated", "notes_on_the_results": {"doubts": ["By r²SCAN+rVV10 at 250 °C its H could return within a second, so its rate holds only if that H is carried off."]}}, "log10_rate_of_the_fastest_reaction_per_site_per_second": {"r²SCAN+rVV10": [6.3, 6.2, 6.2], "rev-vdW-DF2": [6.3, 6.2, 6.2], "optB88-vdW": [6.3, 6.2, 6.2], "spread": [0.0, 0.0, 0.0]}, "notes_on_the_results": {"doubts": ["The bound molecule has a bond far longer than in the gas (H–H, by 28%), so it's only loosely called whole."]}}}, "co_reactant_on_what_the_precursor_leaves_at_250_C": {"Al₂O₃": {"the_fragment": "It's the product of O–H* + Ru(acac)₂(CO)₂ → O–Ru(acac)(CO)₂* + Hacac. The fragment is taken as given. By r²SCAN+rVV10 at 250 °C and 10 Pa it forms at 10^-6.9 s⁻¹ for each site. An atom that is called the face's may be the fragment's.", "cell": "2.22 nm², 240 atoms before the gas, 1×1 k-points and 540 eV", "doubts": ["Some of these results are doubtful; see the notes after them."], "whole_molecule": {"held_by": "2 bonds between its H and the face's Ru", "shortest_distances_Å": {"its H to the face's Ru": 1.77}, "its_most_stretched_bond": "H–H, by 13%", "bader_charge_of_the_bound_molecule_e": 0.03, "binding_energy_eV": {"r²SCAN+rVV10": -0.78, "rev-vdW-DF2": -0.65, "optB88-vdW": -0.62, "HSE06-D3(BJ)": -0.71, "ωB97M-V": -0.91, "spread": "0.29 eV (37%)"}, "vibrations": "calculated", "desorption": {"log10_prefactor_per_second_at_250_C": 15.4, "log10_rate_constant_per_second": {"r²SCAN+rVV10": [7.5, 9.0, 10.1], "rev-vdW-DF2": [9.1, 10.3, 11.1], "optB88-vdW": [9.5, 10.6, 11.4], "HSE06-D3(BJ)": [8.3, 9.7, 10.6], "ωB97M-V": [6.0, 7.8, 9.0], "spread": [3.5, 2.8, 2.4]}}}, "fastest_reaction_by_r²SCAN+rVV10_at_250_C": {"equation": "Ru(acac)(CO)₂* + H₂ → RuH(CO)₂* + Hacac", "sort": "transfer of its hydrogen to the fragment's acac", "lengths_at_its_top_Å": {"H–H, parting": 1.11, "H–O, forming": 1.25, "Ru–H, forming": 1.7}, "barrier_eV": {"r²SCAN+rVV10": 0.99, "rev-vdW-DF2": 0.92, "optB88-vdW": 0.99, "HSE06-D3(BJ)": 0.97, "ωB97M-V": 1.13, "spread": "0.21 eV (21%)"}, "top_eV": {"r²SCAN+rVV10": 0.21, "rev-vdW-DF2": 0.27, "optB88-vdW": 0.37, "HSE06-D3(BJ)": 0.26, "ωB97M-V": 0.23, "spread": "0.16 eV (76%)"}, "reaction_energy_with_the_by_product_in_the_gas_eV": {"r²SCAN+rVV10": 0.37, "rev-vdW-DF2": 0.33, "optB88-vdW": 0.6, "HSE06-D3(BJ)": 0.2, "ωB97M-V": 0.41, "spread": "0.40 eV (108%)"}, "the_same_with_the_product_settled_to_a_lower_form_which_the_rates_do_not_use_eV": {"r²SCAN+rVV10": 0.23, "rev-vdW-DF2": 0.18, "optB88-vdW": 0.48, "HSE06-D3(BJ)": 0.03, "ωB97M-V": 0.18, "spread": "0.45 eV (196%)"}, "desorption_barrier_of_the_by_product_eV": {"r²SCAN+rVV10": 0.96, "rev-vdW-DF2": 0.85, "optB88-vdW": 1.03, "HSE06-D3(BJ)": 0.99, "ωB97M-V": 1.1, "spread": "0.25 eV (26%)"}, "vibrations": "calculated", "log10_prefactor_per_second_at_250_C": 12.8}, "log10_rate_of_the_fastest_reaction_per_site_per_second": {"r²SCAN+rVV10": [0.5, 1.0, 1.4], "rev-vdW-DF2": [-0.3, 0.4, 0.9], "optB88-vdW": [-1.4, -0.5, 0.1], "HSE06-D3(BJ)": [-0.1, 0.6, 1.0], "ωB97M-V": [-0.1, 0.9, 1.3], "spread": [1.9, 1.5, 1.3]}, "notes_on_the_results": {"doubts": ["D3's coefficients for Ru switch near these structures, by a step of about 0.10 eV for each such atom, so HSE06-D3(BJ)'s values are less sure."]}}}, "comparison": {"about": "These are calculated steps on ideal slabs, and no forecast of whether or where a film grows, even where the methods agree. A rule that we built on such steps called 22 of 50 published cases of selective deposition rightly (44%), where always saying “no selectivity” gets 25. What follows comes from the same states as the rates above. The precursor's uptake is how often an empty site gains it for at least a second. Where the bound molecule stays that long, every collision is assumed to count, less any that a calculated saddle before that state turns back. Otherwise it's the collisions times the chance of its likeliest reaction that leaves its central atom there. It has a range where a product can fall back or carry that atom off, or where the whole molecule, if it ignored its neighbours, would fill most sites but leaves within a second, as the further step that uses that state up takes a second or no time. Where r²SCAN+rVV10 has a by-product leave within that second, its calculated exit is the further step, and gives no range.", "log10_of_the_precursor's_uptake_on_Ru(0001)_over_that_on_Al₂O₃": {"r²SCAN+rVV10": [13.0, 11.0, 9.8], "rev-vdW-DF2": [13.6, 11.8, 10.9], "optB88-vdW": ["0.0 to 11.2", 9.5, 8.6], "spread": [13.6, 2.3, 2.3]}, "at_250_C": "By r²SCAN+rVV10, on Ru(0001) the precursor binds by 4.3 eV and stays, and is assumed to be taken up at every collision, which is an upper limit, as any barrier on its way in is left out. On Ru(0001) its bound state already has a bond far longer than in the gas, and so is partly reacted. On Al₂O₃ the precursor is taken up by reacting (O–H* + Ru(acac)₂(CO)₂ → O–Ru(acac)(CO)₂* + Hacac), at about 10^-7 s⁻¹. Its calculated uptake is at least tenfold faster on Ru(0001) by all 3 methods."}}